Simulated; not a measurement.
{"formula": "Eu3Ag2In9", "space_group": "Immm", "property": "Mössbauer parameters", "of": {"nucleus": "151Eu"}, "method": {"name": "r²SCAN", "program": "dft", "known_error": "In our tests its isomer shifts missed 26 measured ones by 1.3 mm/s on average, of a range of 14."}, "notes": ["The parameters are for atoms at rest. Velocities are for the γ ray of 21.54 keV. The coupling is eQVzz, for the ground level's tabulated quadrupole moment Q of +903 mb (Stone, IAEA, INDC(NDS)-0833, 2021). A site's number counts its element's sites in the structure's order.", "The isomer shift is against EuF₃, from the density at the nucleus by a straight line that is fitted to the measured shifts of 26 sites. It spreads the shifts of Eu(II) about half as widely again as they are measured. For Eu(III) it has held only in oxides and a fluoride. Beside Cl and Br, r²SCAN left that ion partly divalent, and its shift 4 mm/s too low. We haven't compared this nucleus's calculated couplings with measured ones.", "Spin–orbit coupling is left out, which can move the gradients at and beside Eu and In. In our tests it moved some heavy elements' by next to nothing, and Bi's in Bi₂Se₃ by over half.", "The gradients are those of the magnetic state, whose order, uneven filling of the orbitals or slight distortion can give a site a gradient or an asymmetry that the structure's symmetry forbids.", "In a metal, Eu that is really trivalent or of intermediate valence can come out too nearly divalent, with a shift that is several mm/s too low.", "The remaining notes are on the crystal's structure and ground state.", "r²SCAN puts Eu's filled 4f levels too high, which narrows the gap of a compound of divalent Eu or closes it, and its volume can be 5% too small.", "r²SCAN can choose the wrong magnetic order in a metal."], "caution": "The crystal's structure or ground state is in some doubt; see the notes after the results.", "structure": {"cell": {"a": 4.789, "b": 10.713, "c": 13.919}, "sites": [["Eu", "2a", 0, 0, 0], ["Eu", "4i", 0, 0, 0.3018], ["Ag", "4h", 0, 0.1807, 0.5], ["In", "2d", 0.5, 0, 0.5], ["In", "8l", 0, 0.2845, 0.1416], ["In", "8l", 0, 0.3667, 0.3492]], "relaxed_in": "r²SCAN", "starting_structure": "a calculated one from the Open Quantum Materials Database"}, "values": {"sites": {"Eu1": {"isomer_shift_mm_per_s": -11.3, "quadrupole_coupling_mm_per_s": 5.11, "Vzz_1e21_V_per_m2": 4.07, "asymmetry": 0.76, "Vzz_axis": "along b"}, "Eu2": {"isomer_shift_mm_per_s": -11.0, "quadrupole_coupling_mm_per_s": 3.86, "Vzz_1e21_V_per_m2": 3.07, "asymmetry": 0.02, "Vzz_axis": "along b"}}, "mean_isomer_shift_mm_per_s": -11.1}, "ground_state": {"method": "r²SCAN", "program": "dft", "energy_above_hull_meV_per_atom": 0, "magnetic_order": "antiferromagnetic", "kind_of_order_is_decided_in_this_method": false}, "notes_on_the_results": {"notes": ["At Eu2, a coarser mesh of k-points changes the quadrupole coupling by 0.22 mm/s.", "No hyperfine field is given, since in our tests at Eu and Gd its contact part was 3 to 8 times the whole measured field.", "The remaining notes are on the crystal's structure and ground state.", "The magnetic order is undecided, since the lowest states are too close to rank with confidence."]}, "run_times": {"this_property": ["r²SCAN single point with electric field gradients, 2 runs (28 atoms, spin-polarised): 2.5 min (80 k-points) and 3.8 min (144 k-points) on 16 vCPUs (AMD EPYC)."]}}